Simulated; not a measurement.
{"formula": "YbMgAu", "space_group": "Pnma", "property": "orbital make-up of the electronic states", "method": {"name": "r²SCAN, with Löwdin's projections of the states", "program": "our DFT code", "known_error": "In our tests on 61 crystals, our DFT code and VASP agreed within 0.05 eV on a centre and 1 point on a share nine times in ten, but another choice of orbitals often changes a share by 10 to 60% of itself, and typically moves a centre by 0.1 eV, or by 0.3 for an early metal's d and 0.7 for a metal's p."}, "notes": ["Our DFT code projects the states on free atoms' orbitals, made orthogonal by Löwdin's method, and our own script averages over energy, so counts and shares are approximate.", "A shell's centre is the mean energy of the middle 80% of its filled states, over all its element's atoms, and its marks are the means around their 10% and 90% points. Its count includes its share of the bonds, so a formally empty shell has one too.", "Energies are from the Fermi level, and states are counted down to −12 eV, or −17 for Yb 5d. A shell may have gaps between its marks, so its centre is a mean and needn't be a level. Weight in a distant band can pull a mark far out, and the centre too.", "Densities of states are of both spins, and are converged to about 5%, except beside narrow peaks and in dips. Those at the Fermi level are averaged over about 0.1 eV, so beside a steep edge they take in its tail.", "The rest of the states lies in shells that aren't named, such as most elements' outer s, or in no orbital, as between the atoms. Most metals' empty p shells aren't projected on, so their neighbours' counts and shares take in part of that weight.", "The d shell of Yb is wide enough to take in part of the neighbours' states, so its weight in the filled states and at the Fermi level can be too high.", "These states are calculated without spin–orbit coupling, which would split Au 5d and Yb 4f.", "The remaining notes are on the crystal's structure and ground state.", "r²SCAN binds trivalent Yb too weakly, by about 0.6 eV for each Yb atom beyond its usual error, and divalent YbCl₂ by 0.4, in our tests against measurement. It also puts Yb's filled 4f levels too high, which narrows the gap of a compound of divalent Yb or closes it."], "caution": "The crystal's structure or ground state is in some doubt; see the notes after the results.", "values": {"filled_shells": {"Yb 5d": {"electrons_per_atom": 2.1, "centre_eV": -2.8, "lower_mark_eV": -5.8, "upper_mark_eV": -0.4}, "Yb 4f": {"electrons_per_atom": 13.8, "centre_eV": -0.33, "lower_mark_eV": -0.4, "upper_mark_eV": -0.3}, "Au 5d": {"electrons_per_atom": 9.7, "centre_eV": -5.18, "lower_mark_eV": -5.6, "upper_mark_eV": -4.8}}, "states_at_the_fermi_level_per_eV_per_atom": 0.74, "mean_states_per_eV_per_atom_in_ranges_from_the_fermi_level": {"−1.5 to 0 eV": 3.42, "−0.3 to 0 eV": 4.09, "0 to 0.3 eV": 0.6, "0 to 1.5 eV": 0.61}, "shares_at_the_fermi_level_percent": {"Yb 4f": 41, "Yb 5d": 29, "Au 5d": 2, "the rest": 28}, "states_at_the_fermi_level_per_eV_per_atom_of_its_element": {"Yb 5d": 0.65, "Yb 4f": 0.91, "Au 5d": 0.049}}, "structure": {"cell": {"a": 7.271, "b": 4.344, "c": 8.634}, "sites": [["Yb", "4c", 0.0379, 0.25, 0.1744], ["Mg", "4c", 0.1369, 0.25, 0.5597], ["Au", "4c", 0.2591, 0.25, 0.8713]], "relaxed_in": "r²SCAN", "starting_structure": "a measured one from the Crystallography Open Database"}, "ground_state": {"method": "r²SCAN", "program": "our DFT code", "energy_above_hull_meV_per_atom": 0, "magnetic_order": "none"}, "notes_on_the_results": {"notes": ["Within 1.5 eV of the Fermi level the density of states, per eV and atom and averaged over about 0.1 eV, is highest (20.90) at −0.35 eV. It stays above half of that from −0.42 to −0.23 eV. Within 1.5 eV of the Fermi level it is lowest (0.29) at −1.20 eV.", "The remaining notes are on the crystal's structure and ground state.", "Learned potentials relaxed some other structures of this formula and put them higher, and DFT didn't calculate them, so one may still be lower.", "Spin–orbit coupling takes the ground state's density of states at the Fermi level from 0.74 to 1.41 per eV per atom. So large a change may come from a sharp peak, and is then unreliable."]}, "run_times": {"this_property": ["Our DFT code, r²SCAN single point with density of states (12 atoms, 160 k-points, 1,080-point k-mesh for the density of states): 70 s on 16 vCPUs (AMD EPYC)."]}}